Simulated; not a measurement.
{"formula": "PbTiO3", "space_group": "P4mm", "property": "a dopant's or impurity's charge states, levels and formation energy", "of": {"defect": "interstitial Ag"}, "series": ["Guests between the atoms in PbTiO3 (P4mm)", "Ag between the atoms in different crystals"], "results": {"r²SCAN": {"method": {"name": "r²SCAN supercell at one k-point, searched from several starting structures in PBEsol, corrected for its size, and set against HSE06's band edges, with the energies of the states that are stable or nearly so from a larger supercell of 115 atoms", "program": "VASP 6.6.1 for the supercells and the alignment of the band edges, and our DFT code for the host's permittivities, gap in HSE06 and competing phases, with our own scripts for the search, the relaxations and the size correction", "known_error": "As it's run here, against 10 measured levels of interstitials (all in Si or Ge), this method was 0.08 eV off on average, or 7% of the gap (18% at worst), where guessing mid-gap is 27% off. Any that it didn't find in the gap (2) count as at its edge. That passed our mark. As it's run here, against 33 measured levels of 4d and 5d metals on a site (21 in Si or Ge), this method was 0.18 eV off on average, or 14% of the gap (35% at worst), and mostly too high, where guessing mid-gap is 26% off. Any that it didn't find in the gap (5) count as at its edge. That passed our mark. The tests of the method as it's run here weren't blind: the calculation, and our rules for which values count, were refined after results on those cases had been seen, though nothing was fitted to them. Formation energies were checked only for 8 interstitial 3d metals in Si, and were 0.43 eV (16%) from measured ones on average, and mostly too low.", "formation_energies": "They are VASP's, all lowered by 0.09 eV, which is our DFT code's difference from it on single points at a charge of +1, each with its own elements. That is because VASP's PAW files here are lighter."}, "values": {"host_band_gap_in_HSE06_eV": 3.06, "stable_charges": [3, 1, 0], "further_charges_may_be_stable": true, "transition_levels": [{"charges": "+3/+1", "above_valence_band_eV": 0.65, "below_conduction_band_eV": 2.41}, {"charges": "+1/0", "above_valence_band_eV": null, "below_conduction_band_eV": null}], "formation_energy_with_fermi_level_at_valence_band_top_eV": {"+3": 0.48, "+2": 1.15, "+1": 1.77, "0": null}, "formation_energy_with_fermi_level_in_mid_gap_eV": 3.3, "growth_for_these_energies": {"favours_the_defect": "most", "chemical_potentials_from_elements_at_0_K_eV": {"Ag": 0.0}, "in_equilibrium_with": ["elemental Ag"]}, "capture_of_a_carrier": {"charge_before": 3, "captures": "electron", "zero_phonon_line_eV": 2.38, "relaxation_energy_eV": 0.95, "mean_phonon_energy_meV": 71, "huang_rhys_factor": 13.4, "classical_barrier_to_nonradiative_capture_eV": 0.53, "emission_peak_if_radiative_eV": 1.42, "emission_width_at_300_K_eV": 0.65}}, "bader_charges": {"method": "Bader's partition of r²SCAN's density in our DFT code, on VASP's structures and spins, in units of e. They are usually much smaller than formal charges.", "by_the_cell's_charge": {"+3": {"guest": 1.05, "nearest_neighbours": [{"element": "O", "count": 4, "mean_charge": -1.12, "in_the_perfect_crystal": -1.27}]}, "+1": {"guest": 0.49, "nearest_neighbours": [{"element": "Pb", "count": 1, "mean_charge": 1.42, "in_the_perfect_crystal": 1.43}, {"element": "O", "count": 4, "mean_charge": -1.25, "in_the_perfect_crystal": -1.27}]}}}, "second_code": {"method": "Our DFT code repeated the stable states in r²SCAN as single points on VASP's structures and spins, with its own PAW files and its own energies of the elements. It then searched each for a lower electronic state, with the spin free and the atoms held. The structures, the band edges, any change in a larger supercell and any hydrogen-like estimate are taken from the first calculation, so those aren't checked.", "levels_above_valence_band": {"(+3/+1)": {"VASP_eV": 0.65, "dft_eV": 0.66, "difference_as_percent_of_the_gap": 0.4}}, "formation_energy_from_the_elements_in_mid_gap": {"VASP_eV": 3.39, "dft_eV": 3.3, "difference_as_percent": -2.6}, "search_by_charge": {"+3": "It found no state more than 0.05 eV lower.", "+1": "It found no state more than 0.05 eV lower."}}, "g0w0": {"method": "Our DFT code ran G₀W₀ from r²SCAN, without spin–orbit coupling, on the host's own cell, with a k-mesh of 4×4×3, and on the defect's closed shells, with the supercell's 60 sites and one k-point. A closed shell's quasiparticle gives the level with the atoms held, and our own code corrects that for the cell's size, taking its charge as a point. VASP's energy of the relaxation that follows is added where an electron leaves, and subtracted where one arrives. A level that takes several electrons at once is the mean of its steps. These levels weren't converged in the cell's size or checked against measurements, and a d or f level can depend strongly on the functional from which G₀W₀ starts.", "host's_gap_eV": 3.33, "levels": {"(+3/+1)": {"r²SCAN's_level_as_percent_of_HSE06's_gap": 21, "G₀W₀'s_level_above_its_valence_band_eV": 0.59, "as_percent_of_its_gap": 18, "steps": [{"from_charge": 3, "to_charge": 2, "G₀W₀'s_level_with_the_atoms_held_eV": 1.55, "r²SCAN's_relaxation_energy_eV": 0.95, "change_in_a_larger_supercell_eV": 0.08}, {"from_charge": 1, "to_charge": 2, "G₀W₀'s_level_with_the_atoms_held_eV": -0.35, "r²SCAN's_relaxation_energy_eV": 0.73, "change_in_a_larger_supercell_eV": 0.1}]}}}}, "HSE06": {"method": {"name": "HSE06 supercell at one k-point, with the atoms relaxed from where r²SCAN left them after a search in PBEsol, and corrected for its size, with r²SCAN's changes of energy in a larger supercell of 115 atoms", "program": "Our DFT code, after the semilocal runs in VASP 6.6.1, with our own scripts for the search, the relaxations and the size correction", "known_error": "As it's run here, against 9 measured levels of interstitials (all in Si or Ge), this method was 0.13 eV off on average, or 12% of the gap (28% at worst), where guessing mid-gap is 26% off. Any that it didn't find in the gap (2) count as at its edge. That missed our pass mark, since it lacked over a fifth of the levels. It gave no value for 1 more. As it's run here, against 33 measured levels of 4d and 5d metals on a site (21 in Si or Ge), this method was 0.12 eV off on average, or 10% of the gap (32% at worst), and mostly too high, where guessing mid-gap is 26% off. Any that it didn't find in the gap (6) count as at its edge. That passed our mark. The tests of the method as it's run here weren't blind: the calculation, and our rules for which values count, were refined after results on those cases had been seen, though nothing was fitted to them."}, "values": {"host_band_gap_eV": 3.12, "stable_charges": [3, 1, 0], "further_charges_may_be_stable": true, "transition_levels": [{"charges": "+3/+1", "above_valence_band_eV": 0.55, "below_conduction_band_eV": 2.57}, {"charges": "+1/0", "above_valence_band_eV": null, "below_conduction_band_eV": null}]}, "second_code": {"method": "For a random sample, VASP repeated this study in HSE06 with its own PAW files, from the same structures of r²SCAN's, which it relaxed. It shares the host's gap, the step from the supercell's k-point to the valence-band top, the permittivity and r²SCAN's changes in a larger supercell. It tried only the spins that r²SCAN had, and made no search for a lower state.", "levels_above_valence_band": {"(+3/+1)": {"dft_eV": 0.55, "VASP_eV": 0.52, "difference_as_percent_of_the_gap": -0.8}}, "formation_energy_from_the_elements_in_mid_gap": {"dft_eV": 3.31, "VASP_eV": 3.33, "difference_as_percent": 0.6}}}, "DD-RSH-CAM": {"method": {"name": "DD-RSH-CAM supercell at one k-point, with the atoms relaxed from where r²SCAN left them after a search in PBEsol, and corrected for its size, with r²SCAN's changes of energy in a larger supercell of 115 atoms", "program": "Our DFT code, after the semilocal runs in VASP 6.6.1, with our own scripts for the search, the relaxations and the size correction", "known_error": "As it's run here, against 9 measured levels of interstitials (all in Si or Ge), this method was 0.23 eV off on average, or 20% of the gap (54% at worst), and mostly too high, where guessing mid-gap is 26% off. Any that it didn't find in the gap (2) count as at its edge. That missed our pass mark, since it lacked over a fifth of the levels. It gave no value for 1 more. As it's run here, against 31 measured levels of 4d and 5d metals on a site (21 in Si or Ge), this method was 0.17 eV off on average, or 13% of the gap (32% at worst), and mostly too high, where guessing mid-gap is 25% off. Any that it didn't find in the gap (6) count as at its edge. That passed our mark. It gave no value for 2 more. The tests of the method as it's run here weren't blind: the calculation, and our rules for which values count, were refined after results on those cases had been seen, though nothing was fitted to them."}, "values": {"host_band_gap_eV": 3.86, "stable_charges": [3, 1, 0], "further_charges_may_be_stable": true, "transition_levels": [{"charges": "+3/+1", "above_valence_band_eV": 0.64, "below_conduction_band_eV": 3.22}, {"charges": "+1/0", "above_valence_band_eV": null, "below_conduction_band_eV": null}]}, "second_code": {"method": "For a random sample, VASP repeated this study in DD-RSH-CAM with its own PAW files, from the same structures of r²SCAN's, which it relaxed. It shares the host's gap, the step from the supercell's k-point to the valence-band top, the permittivity and r²SCAN's changes in a larger supercell. It tried only the spins that r²SCAN had, and made no search for a lower state.", "levels_above_valence_band": {"(+3/+1)": {"dft_eV": 0.64, "VASP_eV": 0.62, "difference_as_percent_of_the_gap": -0.4}}}}}, "agreement": "The functionals r²SCAN, HSE06 and DD-RSH-CAM agree that this defect can turn positive (a donor level), and that it is stable at a charge of +3, +1 and 0. A level counts here however deep it is, and needn't dope the crystal. Further charges may be stable in each. The one level that can be compared is (+3/+1): r²SCAN, HSE06 and DD-RSH-CAM put it 21%, 18% and 17% of the way up their gaps, and differ by 4% of the gap. Levels that aren't settled in r²SCAN, HSE06 and DD-RSH-CAM are left out of this comparison, and may differ more. These results aren't independent: the hybrids start from r²SCAN's structures and spins, or from each other's, and try no other charge, and r²SCAN takes HSE06's band edges.", "formation_energy_from_the_elements_in_mid_gap": {"about": "The guest comes from its element at 0 K, and any atom that it replaces returns to its own, so no compound limits their chemical potentials. The Fermi level is in the middle of HSE06's gap, and each method has its own lowest charge there. The elements have r²SCAN's structures and magnetic orders in each method, but for weak moments and moves worth under 0.05 eV, and any change that r²SCAN found in a larger supercell is added in each. Unless it's noted otherwise, the r²SCAN and rev-vdW-DF2 values are VASP's, shifted by our DFT code's difference from it on single points in r²SCAN. The HSE06 value comes from the same code and supercells as its levels, with no dispersion forces. The rev-vdW-DF2 value comes from single points in VASP on r²SCAN's structures and spins, at each charge within 0.5 eV of the lowest in r²SCAN. HSE06's and rev-vdW-DF2's formation energies haven't been checked against measurements.", "r²SCAN": {"program": "VASP, shifted towards our DFT code", "charge": 1, "energy_eV": 3.3}, "HSE06": {"program": "our DFT code", "charge": 1, "energy_eV": 3.31, "by_charge_with_fermi_level_at_valence_band_top_eV": {"+3": 0.66, "+1": 1.76}}, "rev-vdW-DF2": {"program": "VASP, shifted towards our DFT code", "charge": 1, "energy_eV": 3.35}, "agreement": {"on_the_sign": "they agree", "spread_eV": 0.05, "spread_as_percent_of_the_mean_size": 2}}, "explaining_quantities": {"about": "These are for the first supercell, and the charges that came out stable, except those whose energy is only an estimate. Each functional relaxes from the last one's structure, and stops once it's predicted to gain under 8 meV more (16 in r²SCAN, after its first step), so distances may be a few hundredths of an Å off its own minimum, or still the last one's. One k-point can split bonds that should be equal, by as much as 6% for a soft centre in a narrow gap, and so a splitting of that size doesn't show a real distortion. A guest's move off its site may be false too. Orbitals are Kohn–Sham ones at the supercell's one k-point, which misses the band edges, and count from that functional's own valence-band top with no correction for the cell's charge, so they aren't transition levels. The nearest atoms needn't all be bonded.", "host_band_edges_on_r²SCAN's_structure_with_the_mean_potentials_aligned": {"r²SCAN": {"valence_band_top_eV": 0.0, "conduction_band_bottom_eV": 2.14}, "HSE06": {"valence_band_top_eV": -0.37, "conduction_band_bottom_eV": 2.69}}, "host_static_permittivity_in_r²SCAN_principal_values": [16.8, 52.2, 52.2], "r²SCAN": {"moments_and_shares": "within VASP's atomic spheres", "by_charge": {"+3": {"nearest_atoms_Å": {"O": [1.97, 1.97, 1.98, 1.98]}, "largest_move_of_a_host_atom_Å": 1.1, "the_cell's_moment_μB": 0, "highest_filled_orbital": {"eV": -0.54, "percent_on_the_guest": 3}, "lowest_empty_orbital": {"eV": 0.82, "percent_on_the_guest": 40}}, "+1": {"nearest_atoms_Å": {"O": [2.31, 2.31, 2.31, 2.31], "Pb": [2.47], "Ti": [2.84, 2.86, 2.86, 2.86]}, "largest_move_of_a_host_atom_Å": 0.66, "the_cell's_moment_μB": 0, "highest_filled_orbital": {"eV": -0.2, "percent_on_the_guest": 20}, "lowest_empty_orbital": {"eV": 2.16, "percent_on_the_guest": 1}}}}, "HSE06": {"moments_and_shares": "Hirshfeld's and Voronoi's, in our DFT code", "by_charge": {"+3": {"nearest_atoms_Å": {"O": [1.95, 1.95, 1.96, 1.96]}, "largest_move_of_a_host_atom_Å": 1.2, "the_cell's_moment_μB": 0, "highest_filled_orbital": {"eV": -0.55, "percent_on_the_guest": 3}, "lowest_empty_orbital": {"eV": 1.79, "percent_on_the_guest": 36}}, "+1": {"nearest_atoms_Å": {"O": [2.31, 2.31, 2.31, 2.32], "Pb": [2.48], "Ti": [2.85, 2.87, 2.87, 2.87]}, "largest_move_of_a_host_atom_Å": 0.66, "the_cell's_moment_μB": 0, "highest_filled_orbital": {"eV": -0.24, "percent_on_the_guest": 14}, "lowest_empty_orbital": {"eV": 3.17, "percent_on_the_guest": 1}}}}, "DD-RSH-CAM": {"moments_and_shares": "Hirshfeld's and Voronoi's, in our DFT code", "by_charge": {"+3": {"nearest_atoms_Å": {"O": [1.94, 1.95, 1.95, 1.95]}, "largest_move_of_a_host_atom_Å": 1.21, "the_cell's_moment_μB": 0, "highest_filled_orbital": {"eV": -0.54, "percent_on_the_guest": 2}, "lowest_empty_orbital": {"eV": 2.4, "percent_on_the_guest": 36}}, "+1": {"nearest_atoms_Å": {"O": [2.32, 2.32, 2.33, 2.33], "Pb": [2.45], "Ti": [2.86, 2.88, 2.88, 2.88]}, "largest_move_of_a_host_atom_Å": 0.64, "the_cell's_moment_μB": 0, "highest_filled_orbital": {"eV": -0.29, "percent_on_the_guest": 11}, "lowest_empty_orbital": {"eV": 3.91, "percent_on_the_guest": 1}}}}}, "structure": {"host": {"relaxed_in": "r²SCAN", "relaxed_by": "our DFT code", "cell": {"a": 3.842, "c": 4.483}, "sites": [["Pb", "1a", 0, 0, 0], ["Ti", "1b", 0.5, 0.5, 0.4515], ["O", "1b", 0.5, 0.5, 0.8398], ["O", "2c", 0.5, 0, 0.3487]], "starting_structure": "a measured one from the Crystallography Open Database"}, "defect_in_r²SCAN": {"supercell_vectors_Å": [[7.685, -3.842, 4.483], [3.842, 7.685, -4.483], [-3.842, 7.685, 4.483]], "the_16_nearest_atoms_from_the_guest_by_charge_Å": {"+3": [["O", 0.0, 1.97, 0.03], ["O", 0.0, -1.97, 0.03], ["O", 1.98, 0.01, 0.02], ["O", -1.98, 0.01, 0.03], ["Pb", -0.03, 0.08, -2.78], ["Ti", 2.02, -2.02, 0.39], ["Ti", -2.04, -2.01, 0.4], ["Ti", 2.02, 2.03, 0.43], ["Ti", -2.04, 2.02, 0.42], ["Pb", -0.02, -0.03, 3.01], ["O", 1.99, 1.97, 2.19], ["O", -2.01, -2.01, 2.15], ["O", 2.02, -2.02, 2.15], ["O", -2.0, 2.0, 2.17], ["O", 1.9, -1.9, -2.4], ["O", -1.9, -1.88, -2.43]], "+1": [["O", 1.98, 0.01, -1.18], ["O", 0.01, -2.01, -1.13], ["O", -2.0, 0.02, -1.16], ["O", 0.0, 1.98, -1.2], ["Pb", -0.02, -0.02, 2.47], ["Ti", 1.95, -1.95, -0.68], ["Ti", -1.96, 1.97, -0.69], ["Ti", -1.96, -1.95, -0.74], ["Ti", 1.96, 1.97, -0.68], ["O", -1.94, 1.96, 1.07], ["O", 1.96, -1.93, 1.08], ["Pb", 0.01, 0.14, -2.96], ["O", 1.96, 1.95, 1.08], ["O", -1.98, -1.96, 1.02], ["O", 1.94, -0.01, 3.62], ["O", -0.01, 1.92, 3.64]]}}}, "notes": {"on all the methods": ["Charges from +3 to −1 were calculated, in a supercell of 60 atoms whose images lie 9.7 Å apart. There, at one mean-value k-point, away from Γ, VASP relaxed 96 defect structures with PBEsol, and then, with r²SCAN, the best at each charge that the defect held. A relaxation stops, often at its first step in the second functional, once it is predicted to gain under 4 meV more in the first or 8 meV in the second (16 after its first step), and that gain is counted. One that runs out of steps may have up to 50 meV left. The size correction (after Kumagai and Oba) uses a static permittivity of 17 to 52 by axis. Of the structures in PBEsol, 72 began from random places, at charges of +3, +2 and +1. An earlier best structure at each such charge was also relaxed further in PBEsol, towards a tolerance of 0.2 meV. Where PBEsol left other forms near the best there, the lowest few were relaxed in r²SCAN too. Last, four in PBEsol began from the best structure of a nearby charge. That stage found no clearly lower state that is counted.", "No charge more positive than +3 was calculated, though it may reach one, so a level may be missing, and the formation energy too high.", "Only its likeliest places and some random ones were calculated, so a lower one may have been missed.", "A guest that takes a host atom's site, and leaves that atom between the others, can count as this defect too, but the search often misses such forms. The values aren't compared with those of the two as separate defects, which may cost less.", "Only the nearest neighbours are listed, so longer bonds may be left out.", "Every value leaves out spin–orbit coupling, which in r²SCAN narrows the host's gap by 0.02 eV (1%).", "The host was relaxed with its symmetry kept. On a coarser k-mesh that both codes took, VASP's gap with the supercell's PAW files differs from our DFT code's in HSE06 by −0.065 eV (−2.1%), and in DD-RSH-CAM by −0.062 eV (−1.7%). The conduction-band bottom is set by our DFT code's gap, so depths below it from VASP's cells would change by as much against VASP's own.", "DD-RSH-CAM's share of exact exchange comes from the electronic permittivity in r²SCAN, and wasn't made self-consistent. Fitted to the screening in the random-phase approximation on r²SCAN's bands, its inverse range is 1.40 Å⁻¹.", "The search can still miss a lower structure. In 91 settled defects of a random sample, twelve further random starting structures at each charge that they held lowered the least energy at some Fermi level by over 0.1 eV in 11, in r²SCAN's first supercell. The median of those falls was 0.4 eV (17% of the gap), and the largest 1.9 eV. Counting unstable charges too, 27 of 424 states fell by over 0.1 eV. This record's search had one more round than was tested there, and how often that still misses a structure wasn't measured.", "To scale any error here, 0.1 eV is 3.3% of this crystal's gap in HSE06. The tests and other runs of ours that the methods' notes cite mostly used earlier builds of the programs."], "on r²SCAN": ["Aligned by the mean electrostatic potential, HSE06's valence-band top lies 0.37 eV below r²SCAN's, and its conduction-band bottom 0.55 eV above r²SCAN's, whose gap is 2.14 eV with the supercell's settings. Unless it is said below, a deep level stays put while those edges move, so its depth changes by that edge's shift.", "With r²SCAN, VASP also relaxed the states that are stable or nearly so in a larger supercell, of 115 atoms whose images lie 12.2 Å apart, and corrected them likewise. That changed their energies by −0.15 eV at +3, −0.06 eV at +2 and +0.04 eV at +1. The results include those changes, while the structures and the relaxation that follows a capture are the first cell's. Any other charge takes the change of the nearest one that was repeated. Counting from the valence-band top, the first cell alone gave (+3/+1) at 0.55 eV; (+1/0) not settled.", "The level (+3/+1) takes more than one electron at once, but there the charge +2 lies 0.03 eV higher, so near that a negative U isn't shown. The level (+1/0) isn't settled: at a charge of 0, its electron might trap itself in so polar a crystal, and no distortion that would trap it was calculated. It isn't known whether the defect can turn negative.", "At a charge of +1, it has 4 O at 2.31 Å and 1 Pb at 2.47 Å. At a charge of +3, it has 4 O at 1.97 Å, and one Pb atom has moved 1.1 Å away from it.", "At a charge of +3 the defect can capture an electron from the conduction-band bottom, which frees 2.38 eV. The atoms then move, by 1.9 amu^½ Å in mass-weighted distance, and give 0.95 eV to phonons, so the emission peaks at 1.42 eV. Of that relaxation, 0.30 eV is the correction for the cell's size, mostly for the ions' polarisation beyond it. The motion and its forces are only those within the cell. By the forces that set off that motion, the phonons' mean energy is 71 meV, and so the Huang–Rhys factor is 13. That makes the band 0.61 eV wide at half its height in the cold, and 0.65 eV at 300 K. The two states' parabolas cross 0.53 eV up, which is the classical barrier to capture without light. Any error in HSE06's gap passes into these energies. This capture is at the level (+3/+2), 0.68 eV above the valence-band top and 2.38 eV below the conduction-band bottom. That isn't among the levels above, since the state at a charge of +2 misses being stable by 0.03 eV where it comes nearest. In that state, with one unpaired electron and 34% of the atoms' spin on one Ag, it has 4 O at 2.08 Å, and one Pb atom has moved 1.1 Å away from it. Stiff modes rule the phonons' mean energy, so the Huang–Rhys factor is a lower bound. This isn't the light of a transition within Ag's own d or f shells, which wasn't calculated. In our tests of an earlier version of this method in GaN, emission peaks were 0.15 to 0.9 eV too low, or 4 to 26% of its gap.", "Where Ag has a partly filled d or f shell, its levels are less sure, since r²SCAN misplaces such a shell.", "These further numbers aren't settled. With a calculated band mass of 1 free-electron masses, a hydrogen-like model would bind the electron at a charge of 0 by roughly 0.011 eV.", "These numbers aren't settled, and are only for information. With the Fermi level at the valence-band top, the formation energy came out at 4.82 eV or less at a charge of 0. A bound isn't a run's energy, but that of the next charge with a weakly bound carrier added.", "In such a compound of Pb and Ti, HSE06's gap may be too wide as well as too narrow, and the levels' depths err with it. The edges' error also passes into the formation energies of charged states, and of those with a shallow or localised carrier.", "The chemical potentials rest on energies at 0 K in r²SCAN, by our DFT code, of the elements, the host and any competing phases, each relaxed within its symmetry and searched for lower magnetic states in small cells. Those phases were picked from lists of known and predicted crystals by earlier calculations and learned potentials' estimates, so one may have been missed. Unmeasured cells that seem to be only the host with a little of the guest weren't counted."], "on HSE06": ["Our DFT code then relaxed the perfect cell and three of the defect's structures in HSE06, on the same lattice. The perfect cell's atoms moved by up to 0.04 Å, which gained 0.22 eV, and the defect's structures were given the same moves beforehand. The valence-band top and the gap of 3.12 eV are HSE06's by our DFT code for the crystal's own cell, whose atoms were relaxed likewise, but on a k-mesh and with its symmetry kept. That widened the gap by 0.06 eV.", "At each structure's end our DFT code searched for a lower electronic state, with the net spin free. The atoms were held in that search, so it can miss a state that is lower only once they have moved. For the states that count it found none more than 0.03 eV lower.", "With r²SCAN, VASP also relaxed the states that are stable or nearly so in a larger supercell, of 115 atoms whose images lie 12.2 Å apart, and corrected them likewise. That changed their energies by −0.15 eV at +3, −0.06 eV at +2 and +0.04 eV at +1. HSE06 wasn't run in that cell, and its energies at those charges are given the same changes. Any other charge takes the change of the nearest one that was repeated.", "As the Fermi level rises through the gap, the defect's charge goes from +3 to +1, then 0. (+3/+1) lies 0.55 eV above the valence-band top and 2.57 eV below the conduction-band bottom. It takes more than one electron at once, but there the charge +2 lies 0.10 eV higher, so near that a negative U isn't shown. (+1/0) isn't settled: at a charge of 0, its electron might trap itself in so polar a crystal, and no distortion that would trap it was calculated. It isn't known whether the defect can turn negative.", "Counting from the valence-band top, the study from r²SCAN's energies, in HSE06's gap of 3.06 eV on r²SCAN's structure, has (+3/+1) at 0.65 eV; (+1/0) not settled.", "At a charge of +1, it has 4 O at 2.31 Å and 1 Pb at 2.48 Å. At a charge of +3, it has 4 O at 1.96 Å, and one Pb atom has moved 1.2 Å away from it.", "The defect's own relaxation in HSE06 gained 0.08 eV at +3, 0.03 eV at +2 and 0.02 eV at +1.", "The following capture's numbers are only for information, and aren't settled, since one of its two states isn't counted as stable. At a charge of +3 the defect can capture an electron from the conduction-band bottom, which frees 2.47 eV. The atoms then move, by 2.2 amu^½ Å in mass-weighted distance, and give 1.07 eV to phonons, so the emission peaks at 1.41 eV. Of that relaxation, 0.29 eV is the correction for the cell's size, mostly for the ions' polarisation beyond it. The motion and its forces are only those within the cell. By the forces that set off that motion, the phonons' mean energy is 75 meV, and so the Huang–Rhys factor is 14. That makes the band 0.67 eV wide at half its height in the cold, and 0.70 eV at 300 K. The two states' parabolas cross 0.46 eV up, which is the classical barrier to capture without light. Any error in HSE06's gap passes into these energies. This capture is at the level (+3/+2), 0.64 eV above the valence-band top and 2.47 eV below the conduction-band bottom. That isn't among the levels above, since the state at a charge of +2 misses being stable by 0.10 eV where it comes nearest. In that state, with one unpaired electron and 37% of the atoms' spin on one Ag, it has 4 O at 2.07 Å, and one Pb atom has moved 1.1 Å away from it.", "Where Ag has a partly filled d or f shell, its levels are less sure, since its starting structures and spins come from semilocal functionals, and a hybrid too can misplace such a shell.", "In such a compound of Pb and Ti, HSE06's gap may be too wide as well as too narrow, and the levels' depths err with it."], "on DD-RSH-CAM": ["Our DFT code then relaxed the perfect cell and three of the defect's structures in DD-RSH-CAM, on the same lattice. The perfect cell's atoms moved by up to 0.05 Å, which gained 0.43 eV, and the defect's structures were given the same moves beforehand. The valence-band top and the gap of 3.86 eV are DD-RSH-CAM's by our DFT code for the crystal's own cell, whose atoms were relaxed likewise, but on a k-mesh and with its symmetry kept. That widened the gap by 0.10 eV. DD-RSH-CAM's share of exact exchange falls from 100% at short range to 17% at long range, which is the inverse of the crystal's electronic permittivity, and is half way between at 0.3 Å. Where a band edge is made of d levels whose shell isn't full, DD-RSH-CAM's gap can be far too wide: by 1 to 3 eV in the monoxides from MnO to NiO (Liu et al., 2020, J. Phys.: Condens. Matter 32, 015502). In our tests it is 0.7 eV too wide in TiO₂, whose shell is empty, and in LiCoO₂, whose cobalt has no moment, it is 6.5 eV where HSE06 gives 4.2.", "At each structure's end our DFT code searched for a lower electronic state, with the net spin free. The atoms were held in that search, so it can miss a state that is lower only once they have moved. For the states that count it found none more than 0.03 eV lower.", "With r²SCAN, VASP also relaxed the states that are stable or nearly so in a larger supercell, of 115 atoms whose images lie 12.2 Å apart, and corrected them likewise. That changed their energies by −0.15 eV at +3, −0.06 eV at +2 and +0.04 eV at +1. DD-RSH-CAM wasn't run in that cell, and its energies at those charges are given the same changes. Any other charge takes the change of the nearest one that was repeated.", "As the Fermi level rises through the gap, the defect's charge goes from +3 to +1, then 0. (+3/+1) lies 0.64 eV above the valence-band top and 3.22 eV below the conduction-band bottom. It takes more than one electron at once, but there the charge +2 lies 0.05 eV higher, so near that a negative U isn't shown. (+1/0) isn't settled: at a charge of 0, its electron might trap itself in so polar a crystal, and no distortion that would trap it was calculated. It isn't known whether the defect can turn negative.", "Counting from the valence-band top, the study from r²SCAN's energies, in HSE06's gap of 3.1 eV, has (+3/+1) at 0.65 eV; (+1/0) not settled. That puts (+3/+1) 2.41 eV below HSE06's conduction-band bottom.", "At a charge of +1, it has 4 O at 2.33 Å and 1 Pb at 2.45 Å. At a charge of +3, it has 4 O at 1.95 Å, and one Pb atom has moved 1.2 Å away from it.", "The defect's own relaxation in DD-RSH-CAM gained 0.14 eV at +3, 0.06 eV at +2 and 0.04 eV at +1.", "The following capture's numbers are only for information, and aren't settled, since one of its two states isn't counted as stable. At a charge of +3 the defect can capture an electron from the conduction-band bottom, which frees 3.17 eV. The atoms then move, by 2.1 amu^½ Å in mass-weighted distance, and give 1.14 eV to phonons, so the emission peaks at 2.04 eV. Of that relaxation, 0.30 eV is the correction for the cell's size, mostly for the ions' polarisation beyond it. The motion and its forces are only those within the cell. By the forces that set off that motion, the phonons' mean energy is 77 meV, and so the Huang–Rhys factor is 15. That makes the band 0.70 eV wide at half its height in the cold, and 0.73 eV at 300 K. The two states' parabolas cross 0.91 eV up, which is the classical barrier to capture without light. Any error in DD-RSH-CAM's gap passes into these energies. This capture is at the level (+3/+2), 0.69 eV above the valence-band top and 3.17 eV below the conduction-band bottom. That isn't among the levels above, since the state at a charge of +2 misses being stable by 0.05 eV where it comes nearest. In that state, with one unpaired electron and 35% of the atoms' spin on one Ag, it has 4 O at 2.07 Å, and one Pb atom has moved 1.1 Å away from it.", "Where Ag has a partly filled d or f shell, its levels are less sure, since its starting structures and spins come from semilocal functionals, and a hybrid too can misplace such a shell."]}, "run_times": ["HSE06 single point, with a search for lower states, in our DFT code, 2 runs (60 to 61 atoms): 396 to 727 s each on 8 vCPUs (AMD EPYC, Intel Xeon).", "HSE06 relaxation, with a search for lower states, in our DFT code, 4 runs (60 to 61 atoms): 192 to 643 s each on 8 vCPUs (AMD EPYC).", "HSE06 band edges of the host in our DFT code (5 atoms): 8 s on 16 vCPUs (AMD EPYC).", "HSE06 relaxation of the host's own cell in our DFT code (5 atoms): 46 s on 8 vCPUs (Intel Xeon).", "HSE06 band edges of the host in our DFT code (5 atoms): 23 s on 8 vCPUs (Intel Xeon).", "DD-RSH-CAM single point, with a search for lower states, in our DFT code, 2 runs (60 to 61 atoms): 433 to 502 s each on 8 vCPUs (AMD EPYC).", "DD-RSH-CAM relaxation, with a search for lower states, in our DFT code, 4 runs (60 to 61 atoms): 430 to 964 s each on 8 vCPUs (AMD EPYC, Intel Xeon).", "DD-RSH-CAM band edges of the host in our DFT code (5 atoms): 13 s on 16 vCPUs (AMD EPYC).", "DD-RSH-CAM relaxation of the host's own cell in our DFT code (5 atoms): 74 s on 8 vCPUs (Intel Xeon).", "DD-RSH-CAM band edges of the host in our DFT code (5 atoms): 29 s on 8 vCPUs (AMD EPYC).", "HSE06 single point of a reference in our DFT code (1 atoms): 16 s on 8 vCPUs (AMD EPYC).", "r²SCAN single point, with a search for lower states, in our DFT code, 3 runs (60 to 61 atoms): 57 to 76 s each on 8 vCPUs (Intel Xeon).", "r²SCAN single point of a reference in our DFT code (1 atoms): 4 s on 8 vCPUs (AMD EPYC).", "G₀W₀ of the host in our DFT code (5 atoms): 7 s on 16 vCPUs (AMD EPYC).", "G₀W₀ of a doped supercell in our DFT code, 2 runs (61 atoms): 55 to 639 s each on 16 vCPUs (AMD EPYC, Intel Xeon)."]}